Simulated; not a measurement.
{"formula": "Ba2Sr3Si4", "space_group": "P2_1/c", "property": "relaxed structure and formation energy", "method": {"name": "r²SCAN", "program": "dft", "known_error": "On alloys and other crystals with few anions or none in our tests, it missed measured formation enthalpies by 0.05 eV per atom and volumes by 1.5% on average. Its competing phases and elements may have used any of our builds. Put on one zero, their energies agreed within 0.13 meV per atom in nine of ten, but about one magnetic run in fifty ended in another state."}, "notes": ["A learned potential took the relaxation's first steps, and DFT finished it. No distortion of lower symmetry was looked for, except any that an order of spins or orbitals brings, so the crystal may be unstable against one.", "The hull is built from a list of measured and predicted phases of these elements, in the same method. Most of those were relaxed by a learned potential and then loosely by DFT, which in a few left the potential's cell as it was.", "The states at the Fermi level are averaged over about 0.1 eV.", "A label such as Sr1 counts that element's sites, in the structure's order.", "The formation energy is relative to bcc Ba, fcc Sr (ferromagnetic in r²SCAN, unlike the real metal; the moments lower that metal by about 8 meV per Sr atom) and diamond Si."], "caution": "Some of these results are doubtful; see the notes after them.", "structure": {"cell": {"a": 8.716, "b": 8.439, "c": 8.197, "beta": 103.44}, "sites": [["Ba", "4e", 0.2985, 0.1779, 0.4018], ["Sr", "2a", 0, 0, 0], ["Sr", "4e", 0.2601, 0.6805, 0.2439], ["Si", "4e", 0.0022, 0.6017, 0.8981], ["Si", "4e", 0.4264, 0.5261, 0.6002]], "relaxed_in": "r²SCAN", "before_relaxation": {"source": "a calculated one from the Alexandria database", "space_group": "P2_1/c", "cell": {"a": 8.671, "b": 8.476, "c": 8.226, "beta": 103.86}, "sites": [["Ba", "4e", 0.299, 0.1777, 0.4012], ["Sr", "2a", 0, 0, 0], ["Sr", "4e", 0.2583, 0.6826, 0.2469], ["Si", "4e", 0.0022, 0.6015, 0.8984], ["Si", "4e", 0.4263, 0.5248, 0.6015]]}}, "values": {"formation_energy_eV_per_atom": -0.492, "energy_above_hull_meV_per_atom": 27, "cohesive_energy_eV_per_atom": 3.62, "band_gap_eV": 0.0, "states_at_fermi_level_per_eV_per_atom": 0.49, "unenhanced_sommerfeld_coefficient_mJ_per_K2_per_mol_of_atoms": 1.17, "density_g_per_cm3": 3.68, "volume_Å3_per_atom": 32.58, "magnetic_order": "ferromagnetic", "kind_of_order_is_decided_in_this_method": false, "net_moment_μB_per_formula_unit": 1.76, "dimensions_of_bonding": 3, "is_polar": false, "nearest_neighbours_Å": {"Si–Si": 2.35, "Sr–Si": 3.22, "Ba–Si": 3.41}, "neighbours": {"Ba": "6 Si at 3.41 to 3.66 Å and 7 Sr at 3.97 to 4.42 Å [1 more Si at 4.42 Å]", "Sr1": "6 Si (2 at 3.37, 2 at 3.46 and 2 at 3.62 Å), 4 Sr (2 at 3.75 and 2 at 3.78 Å) and 4 Ba (2 at 3.97 and 2 at 3.99 Å)", "Sr2": "6 Si at 3.22 to 3.37 Å, 2 Sr at 3.75 and 3.78 Å and 5 Ba at 4.19 to 4.42 Å [2 more Sr at 4.26 Å]", "Si1": "1 Si at 2.40 Å, 5 Sr at 3.25 to 3.46 Å and 3 Ba (1 at 3.46, 1 at 3.49 and 1 at 3.66 Å)", "Si2": "1 Si at 2.35 Å, 4 Sr at 3.22 to 3.62 Å and 3 Ba (1 at 3.41, 1 at 3.42 and 1 at 3.47 Å)"}, "lowest_mixture_of_other_formulas": [{"formula": "SrSi", "space_group": "Cmcm", "share_of_atoms": 0.444, "formation_energy_eV_per_atom": -0.547, "structure_is_from": "the Materials Project"}, {"formula": "BaSrSi", "space_group": "Pnma", "share_of_atoms": 0.333, "formation_energy_eV_per_atom": -0.475, "structure_is_by_analogy": true}, {"formula": "BaSi", "space_group": "Cmcm", "share_of_atoms": 0.222, "formation_energy_eV_per_atom": -0.531, "structure_is_from": "the Materials Project"}], "energy_above_that_mixture_meV_per_atom": 27}, "notes_on_the_results": {"notes": ["A rougher run with slight opposed spins ended close enough in energy to parallel spins that those may not be the lowest, so the kind of order isn't decided.", "Learned potentials relaxed some other structures of this formula and put them higher, and DFT didn't calculate them. The nearest is in space group C2/m, and is estimated to lie about 85 meV per atom higher.", "The relaxed crystal is itself among the listed phases, one from Alexandria.", "DFT often gives a metal weak moments that the real one lacks, so this one's may not be real."]}, "run_times": {"relaxation_and_ground_state": ["The learned potential PET-MAD, first guess at the structure, which DFT may not use (18 atoms): 14 s on 4 vCPUs (AMD EPYC).", "r²SCAN single point, 12 runs: from 9 s (18 atoms, 90 k-points, light settings) to 54 s (18 atoms, 90 k-points, spin-polarised, light settings) on 16 vCPUs (AMD EPYC), summing to 6.0 min.", "r²SCAN relaxation, 2 runs (18 atoms, 72 k-points): 21 s (5 steps) and 44 s (spin-polarised, 6 steps) on 16 vCPUs (AMD EPYC).", "r²SCAN single point with band energies, 3 runs (18 atoms, 150 k-points, spin-polarised): from 34 s (bands at 30 k-points) to 47 s (bands at 133 k-points) on 16 vCPUs (AMD EPYC), summing to 2.1 min.", "Together these used 2.5 vCPU-hours."]}}